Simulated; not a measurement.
{"formula": "YOF", "space_group": "Fddd", "property": "Bader charges", "method": {"name": "r²SCAN, with Bader's analysis of the density", "program": "our DFT code", "known_error": "In our tests on over 100 crystals, our DFT code's and VASP's mean charges of an element differed by 0.01 e in the median, and by about 0.3 e at most, in perchlorates, where our DFT code's match a calculation with all the electrons."}, "notes": ["A Bader charge is not an oxidation state: in a salt it's usually smaller, and in an alloy it also counts how the atoms share the space.", "Our own script averages the atoms' charges, and gives any maximum of the density on a bond between two like atoms of a non-metal or metalloid to those atoms.", "The remaining notes are on the crystal's structure and ground state.", "The gap in r²SCAN is typically 20 to 30% too narrow, by our tests."], "values": {"mean_charges_e": {"Y": 2.29, "O": -1.45, "F": -0.84}, "mean_basin_volumes_Å3": {"Y": 12.6, "O": 15.1, "F": 15.5}}, "structure": {"origin_choice": 2, "cell": {"a": 7.367, "b": 8.742, "c": 10.716}, "sites": [["Y", "16f", 0.125, 0.4248, 0.125], ["O", "16g", 0.125, 0.125, 0.4919], ["F", "16c", 0, 0, 0]], "relaxed_in": "r²SCAN", "starting_structure": "a calculated one from the Open Quantum Materials Database"}, "ground_state": {"method": "r²SCAN", "program": "our DFT code", "energy_above_hull_meV_per_atom": 64, "magnetic_order": "none"}, "notes_on_the_results": {"notes": ["The remaining notes are on the crystal's structure and ground state.", "The crystal lies 64 meV per atom above another structure of this formula, a measured one (COD 2106385) in space group R-3m."]}, "run_times": {"this_property": ["Our DFT code, r²SCAN single point with Bader charges (12 atoms, 245 k-points): 11 s on 4 vCPUs (AMD EPYC)."]}}